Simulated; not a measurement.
{"formula": "YZrFe6B4", "space_group": "Pmmm", "property": "orbital make-up of the electronic states", "method": {"name": "r²SCAN, with Löwdin's projections of the states", "program": "our DFT code", "known_error": "In our tests on 61 crystals, our DFT code and VASP agreed within 0.05 eV on a centre and 1 point on a share nine times in ten, but another choice of orbitals often changes a share by 10 to 60% of itself, and typically moves a centre by 0.1 eV, or by 0.3 for an early metal's d and 0.7 for a metal's p."}, "notes": ["Our DFT code projects the states on free atoms' orbitals, made orthogonal by Löwdin's method, and our own script averages over energy, so counts and shares are approximate.", "A shell's centre is the mean energy of the middle 80% of its filled states, over all its element's atoms, and its marks are the means around their 10% and 90% points. Its count includes its share of the bonds, so a formally empty shell has one too.", "Energies are from the Fermi level, and states are counted down to −12 eV, or −17 for Y 4d, Zr 4d and B 2p. A shell may have gaps between its marks, so its centre is a mean and needn't be a level. Weight in a distant band can pull a mark far out, and the centre too.", "Densities of states are of both spins, and are converged to about 5%, except beside narrow peaks and in dips. Those at the Fermi level are averaged over about 0.1 eV, so beside a steep edge they take in its tail.", "The rest of the states lies in shells that aren't named, such as most elements' outer s, or in no orbital, as between the atoms. Most metals' empty p shells aren't projected on, so their neighbours' counts and shares take in part of that weight.", "The d shell of Y is wide enough to take in part of the neighbours' states, so its weight in the filled states and at the Fermi level can be too high.", "The remaining notes are on the crystal's structure and ground state.", "r²SCAN puts the magnetic metals Cr, Fe and Co too low in energy beside many of their compounds, so one that has been made can seem unstable, most of all where that element is among its competing phases.", "r²SCAN can give a metal moments that are too large, or that the real one lacks, and can choose the wrong order."], "structure": {"cell": {"a": 3.241, "b": 4.872, "c": 8.416}, "sites": [["Y", "1a", 0, 0, 0], ["Zr", "1g", 0, 0.5, 0.5], ["Fe", "1d", 0.5, 0, 0.5], ["Fe", "1f", 0.5, 0.5, 0], ["Fe", "4v", 0.5, 0.2522, 0.2555], ["B", "2q", 0, 0, 0.3397], ["B", "2r", 0, 0.5, 0.1719]], "relaxed_in": "r²SCAN", "starting_structure": "a calculated one, made by putting other elements into a structure from the Materials Project or the Crystallography Open Database and relaxing it with the learned potential PET-OMat"}, "values": {"filled_shells": {"Y 4d": {"electrons_per_atom": 2.3, "centre_eV": -2.89, "lower_mark_eV": -7.6, "upper_mark_eV": -0.8}, "Zr 4d": {"electrons_per_atom": 3.0, "centre_eV": -2.94, "lower_mark_eV": -6.8, "upper_mark_eV": -0.8}, "Fe 3d": {"electrons_per_atom": 6.7, "centre_eV": -2.78, "lower_mark_eV": -5.0, "upper_mark_eV": -0.9}, "B 2p": {"electrons_per_atom": 2.7, "centre_eV": -3.91, "lower_mark_eV": -6.6, "upper_mark_eV": -1.3}}, "states_at_the_fermi_level_per_eV_per_atom": 0.49, "mean_states_per_eV_per_atom_in_ranges_from_the_fermi_level": {"−1.5 to 0 eV": 0.61, "−0.3 to 0 eV": 0.42, "0 to 0.3 eV": 0.56, "0 to 1.5 eV": 0.79}, "shares_at_the_fermi_level_percent": {"Fe 3d": 77, "B 2p": 8, "Zr 4d": 6, "Y 4d": 3, "the rest": 5}, "states_at_the_fermi_level_per_eV_per_atom_of_its_element": {"Y 4d": 0.18, "Zr 4d": 0.34, "Fe 3d": 0.75, "B 2p": 0.12}}, "ground_state": {"method": "r²SCAN", "program": "our DFT code", "energy_above_hull_meV_per_atom": 170, "magnetic_order": "ferromagnetic"}, "notes_on_the_results": {"notes": ["Within 1.5 eV of the Fermi level the density of states, per eV and atom and averaged over about 0.1 eV, is highest (1.11) at +0.75 eV. It stays above half of that from +0.18 to +1.48 eV. Within 1.5 eV of the Fermi level it is lowest (0.40) at −0.25 eV."]}, "run_times": {"this_property": ["Our DFT code, r²SCAN single point with density of states (12 atoms, 385 k-points, 2,240-point k-mesh for the density of states, spin-polarised): 79 s on 16 vCPUs (AMD EPYC)."]}}